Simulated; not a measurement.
{"formula": "BaPt4Au8", "space_group": "I4/mmm", "property": "relaxed structure and formation energy", "method": {"name": "r²SCAN", "program": "dft", "known_error": "On alloys and other crystals with few anions or none in our tests, it missed measured formation enthalpies by 0.05 eV per atom and volumes by 1.5% on average. Its competing phases and elements may have used any of our builds. Put on one zero, their energies agreed within 0.13 meV per atom in nine of ten, but about one magnetic run in fifty ended in another state."}, "notes": ["A learned potential took the relaxation's first steps, and DFT finished it. No distortion of lower symmetry was looked for, except any that an order of spins or orbitals brings, so the crystal may be unstable against one.", "The values with spin–orbit coupling rest on a further run, with no atom moved. All the others leave it out.", "The hull is built from a list of measured and predicted phases of these elements, in the same method. Most of those were relaxed by a learned potential and then loosely by DFT, which in a few left the potential's cell as it was.", "In our tests the cohesive energies of 22 transition metals missed by 0.4 eV per atom on average, and a compound carries its elements' errors in proportion.", "The states at the Fermi level are averaged over about 0.1 eV.", "A label such as Au1 counts that element's sites, in the structure's order.", "The formation energy is relative to bcc Ba, fcc Pt and fcc Au.", "Our list of phases has no other structure of this formula, so none was compared."], "structure": {"cell": {"a": 9.381, "c": 5.565}, "sites": [["Ba", "2a", 0, 0, 0], ["Pt", "8f", 0.25, 0.25, 0.25], ["Au", "8i", 0.3435, 0, 0], ["Au", "8j", 0.2735, 0.5, 0]], "relaxed_in": "r²SCAN", "before_relaxation": {"source": "a calculated one from the Alexandria database", "space_group": "I4/mmm", "cell": {"a": 9.462, "c": 5.639}, "sites": [["Ba", "2a", 0, 0, 0], ["Pt", "8f", 0.25, 0.25, 0.25], ["Au", "8i", 0.3432, 0, 0], ["Au", "8j", 0.2738, 0.5, 0]]}}, "values": {"formation_energy_eV_per_atom": -0.239, "energy_above_hull_meV_per_atom": 21, "cohesive_energy_eV_per_atom": 4.25, "band_gap_eV": 0.0, "states_at_fermi_level_per_eV_per_atom": 0.46, "unenhanced_sommerfeld_coefficient_mJ_per_K2_per_mol_of_atoms": 1.08, "density_g_per_cm3": 16.91, "volume_Å3_per_atom": 18.83, "magnetic_order": "none", "formation_energy_with_spin_orbit_eV_per_atom": -0.23, "band_gap_with_spin_orbit_eV": 0.0, "states_at_fermi_level_with_spin_orbit_per_eV_per_atom": 0.48, "dimensions_of_bonding": 3, "is_polar": false, "nearest_neighbours_Å": {"Pt–Au": 2.74, "Ba–Au": 3.22}, "neighbours": {"Ba": "12 Au (4 at 3.22 and 8 at 3.50 Å) and 8 Pt at 3.60 Å", "Pt": "8 Au (4 at 2.74 and 4 at 2.86 Å), 2 Pt at 2.78 Å and 2 Ba at 3.60 Å [icosahedron]", "Au1": "4 Pt at 2.86 Å, 9 Au (5 at 2.94 to 2.99 and 4 at 3.47 Å) and 1 Ba at 3.22 Å", "Au2": "4 Pt at 2.74 Å, 6 Au (2 at 2.96, 2 at 2.99 and 2 at 3.00 Å) and 2 Ba at 3.50 Å [distorted icosahedron]"}, "lowest_mixture_of_other_formulas": [{"formula": "Au", "share_of_atoms": 0.538}, {"formula": "BaPt5", "space_group": "P6/mmm", "share_of_atoms": 0.277, "formation_energy_eV_per_atom": -0.566, "structure_is_from": "the Materials Project"}, {"formula": "Ba2Pt5Au5", "space_group": "Pmmm", "share_of_atoms": 0.185, "formation_energy_eV_per_atom": -0.563, "structure_is_from": "Alexandria"}], "energy_above_that_mixture_meV_per_atom": 21}, "notes_on_the_results": {"notes": ["The relaxed crystal is itself among the listed phases, one from Alexandria.", "No lower state came from starting with parallel or opposed spins."]}, "run_times": {"relaxation_and_ground_state": ["The learned potential PET-MAD, first guess at the structure, which DFT may not use (13 atoms): 13 s on 4 vCPUs (AMD EPYC).", "r²SCAN single point, 9 runs (13 atoms): from 17 s (45 k-points, spin-polarised) to 27 s (160 k-points, spin-polarised, light settings) on 4 vCPUs, summing to 3.3 min.", "r²SCAN single point, 3 runs (26 atoms, spin-polarised, light settings): from 16 s (80 k-points) to 48 s (96 k-points) on 16 vCPUs (AMD EPYC), summing to 86 s.", "r²SCAN relaxation, 2 runs (13 atoms): 39 s (360 k-points, 5 steps) and 53 s (160 k-points, 6 steps) on 4 vCPUs.", "r²SCAN single point with band energies (13 atoms, 180 k-points, bands at 94 k-points): 70 s on 4 vCPUs (AMD EPYC 7R32).", "r²SCAN single point with density of states (13 atoms, 81 k-points, 648-point k-mesh for the density of states): 21 s on 4 vCPUs (AMD EPYC 9R45).", "r²SCAN+SOC single point with density of states (13 atoms, 81 k-points, 648-point k-mesh for the density of states): 37 s on 16 vCPUs (Intel Xeon).", "Together these used 59 vCPU-minutes."]}}